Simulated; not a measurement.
{"title": "GaCl₃(g) + H* → GaCl₂* + HCl(g), at a surface Si atom on H-covered Si(110)", "sort": "exchange with a surface group", "process": "epitaxy on Si from the vapour, or its doping, pretreatment or contamination", "equation": "GaCl₃(g) + H* → GaCl₂* + HCl(g)", "surface": "H-covered Si(110): unreconstructed. Each dangling bond bears H. The site is a surface Si atom. In the equation, * marks a group on the surface.", "molecules": ["gallium trichloride"], "series": [{"series": "exchange with a surface group, as the reaction changes (crystal: Si; face: (110); cover of the other sites: H; at a surface Si atom)", "what_changes": "the reaction", "here": "GaCl₃(g) + H* → GaCl₂* + HCl(g)"}, {"series": "exchange with a surface group, as the face changes (reaction: GaCl₃(g) + H* → GaCl₂* + HCl(g); crystal: Si; cover of the other sites: H; at a surface Si atom)", "what_changes": "the face", "here": "(110)"}, {"series": "exchange with a surface group, as the crystal changes (reaction: GaCl₃(g) + H* → GaCl₂* + HCl(g); face: (110); cover of the other sites: H)", "what_changes": "the crystal", "here": "Si, at a surface Si atom"}], "method": {"slab": "The slab has 5 atomic layers, and was built at the bulk's r²SCAN+rVV10 lattice constants. Its lowest layer is held, as is the underside's ending of H. The top's reconstruction and cover were chosen, and weren't tested against others. For this record DFT relaxed all but the 24 held atoms of the slab's 84 (Si₆₀H₂₄), in a periodic cell of 11.53 by 10.87 Å at 90° (1.25 nm²) that is 25 Å high.", "dft": "Plane-wave PAW DFT in our DFT code, with a cutoff of 510 eV (around which the plane waves fade out), a 2×2 mesh of k-points shifted from Γ by 0.5 and 0.5 of a step, Gaussian smearing of 0.02 eV and a dipole correction. Each gas is one molecule in a box, at the same cutoff. Structures were converged on r²SCAN+rVV10's own forces, to 0.03 eV/Å unless a doubt says otherwise, by our optimiser, in which a learned potential only chooses the next point. Each energy is then a single point with a search for lower electronic states, magnetic ones included. The values in HSE06-D3(BJ), rev-vdW-DF2, RPBE and ωB97M-V are such single points on r²SCAN+rVV10's structures, and not those methods' own minima or saddles. RPBE has no dispersion term, so can put a state that dispersion binds, as it does a large adsorbed molecule, far too high.", "search": "Paths were searched with the potential PET-MAD (PET-MAD-S 1.6, learned from r²SCAN without spin), with D3(BJ) added. From 1 choice of reacting atoms it relaxed 112 poses with the bonds half made, tried to climb from 5 of them to saddles, and drove the bonds from 10 other starts, and found 15 paths, repeats included. 3 of the lowest paths were then tried in DFT. The record gives one that runs downhill from the gas if there is one, and otherwise the lowest, preferring those without side reactions. Each saddle has a negative curvature in DFT, and was followed down on both sides. A lower path, or another reaction altogether, may exist. Any barrier between the gas and the path's start wasn't searched for in DFT.", "clusters": "A value “on a cluster” is the slab's in ωB97M-V, plus the named method's less ωB97M-V's on H14Cl3GaSi6, which is cut from each structure around the reacting atoms, with H on its 10 cut bonds. A gas is its own cluster. Those runs are our DFT code's, all-electron and scalar-relativistic, with the functionals in x2c-TZVPPall with added diffuse functions, and with no counterpoise correction. CCSD(T) is on restricted Hartree–Fock orbitals, with a frozen core and frozen natural orbitals, in x2c-TZVPPall, and MP2 adds the step to x2c-QZVPPall with diffuse functions, without extrapolating. Whatever the cluster leaves out, such as most of a molecule's binding by dispersion, stays the hybrid's. As a test of the cut, the change from r²SCAN+rVV10 to ωB97M-V in the barrier differs by 0.00 eV between cluster and slab, or 0% of that value.", "zero_point_terms": "They are harmonic, from the vibrations of 11 atoms at and around the reacting bonds, with all the others held. Each is for r²SCAN+rVV10's own states, and needn't suit a method whose value is between others.", "warnings": "The optimiser's points go through the program's interface for dynamics, which can warn of a trajectory's energy whenever the search jumps to an unrelated structure. A real change of electronic state at a given structure shows against its single point, and is then listed as a doubt."}, "known_errors": ["This sort of step hasn't been checked against measurements. Where 17 of our saddles' energies from the gas were set against experiments, mostly for small molecules on silicon and metals, r²SCAN+rVV10 was off by 0.38 eV on average (70% of their mean size), and too low in 16. On the same structures the error was 0.30 eV (55%) in rev-vdW-DF2, 0.28 eV (51%) in RPBE.", "In 94 random steps of this kind, a second search with two to four times the tries found a path more than 0.1 eV lower, or one with no barrier, in 6, where barriers averaged 1.0 eV. Six slower ones hadn't ended, and neither search can find a mechanism that wasn't among its routes.", "On our structures, mostly of non-metals, VASP's single points repeated 133 of r²SCAN+rVV10's barriers to 0.008 eV on average (1% of their mean size), and 159 reaction energies to 0.012 eV (1%). A finer k-mesh moved such values by under 0.01 eV on average (under 1%), and by 0.17 eV at most.", "Energies are electronic ones, extrapolated to no smearing, with no zero-point, thermal or entropy terms and no spin–orbit coupling. They hold for this slab and coverage, and the slab's size wasn't varied for this case."], "doubts": ["Some of these results are doubtful; see the notes after them."], "reacting_bonds": {"site_and_mechanism": "the two bonds swap partners", "bonds_to_form": ["Ga85–Si5", "Cl86–H83"], "bonds_to_break": ["Si5–H83"], "bonds_free_to_break_or_stay": ["Ga85–Cl86"]}, "outcome": "One saddle was found on the path.", "values": [{"quantity": "barrier", "definition": "The energy of the saddle less that of the adsorbed complex. The path itself starts 0.99 eV above the latter, and no barrier between those two was calculated.", "eV": {"r²SCAN+rVV10": 1.45, "CCSD(T) on a cluster": 1.76, "HSE06-D3(BJ)": 1.49, "rev-vdW-DF2": 1.36, "RPBE": 1.52, "ωB97M-V": 1.77}, "agreement": "The slab's 4 methods with dispersion span 0.41 eV, or 28% of r²SCAN+rVV10's value.", "zero_point_term_to_add_eV": {"r²SCAN+rVV10": -0.1}}, {"quantity": "saddle's energy from the gas", "definition": "The energy of the saddle less that of the reactants apart. It's negative where the saddle lies below the gas's level.", "eV": {"r²SCAN+rVV10": 0.86, "CCSD(T) on a cluster": 1.18, "HSE06-D3(BJ)": 0.78, "rev-vdW-DF2": 0.82, "RPBE": 1.71, "ωB97M-V": 1.19}, "agreement": "The slab's 4 methods with dispersion agree on the sign, and span 0.41 eV, or 48% of r²SCAN+rVV10's value. RPBE, without dispersion, has the same sign as r²SCAN+rVV10.", "zero_point_term_to_add_eV": {"r²SCAN+rVV10": -0.09}}, {"quantity": "reverse barrier", "definition": "The energy of the saddle less that of the path's end.", "eV": {"r²SCAN+rVV10": 0.84, "CCSD(T) on a cluster": 1.16, "HSE06-D3(BJ)": 0.96, "rev-vdW-DF2": 0.83, "RPBE": 0.93, "ωB97M-V": 1.17}, "agreement": "The slab's 4 methods with dispersion span 0.34 eV, or 40% of r²SCAN+rVV10's value.", "zero_point_term_to_add_eV": {"r²SCAN+rVV10": -0.1}}, {"quantity": "largest rise", "definition": "Each method's own largest rise from one state to a later one, between the reactants and the products, among the states that it calculated. In r²SCAN+rVV10 it's from the adsorbed complex to the saddle.", "eV": {"r²SCAN+rVV10": 1.45, "CCSD(T) on a cluster": 1.76, "HSE06-D3(BJ)": 1.49, "rev-vdW-DF2": 1.36, "RPBE": 1.71, "ωB97M-V": 1.77}, "agreement": "The slab's 4 methods with dispersion span 0.41 eV, or 28% of r²SCAN+rVV10's value.", "zero_point_term_to_add_eV": {"r²SCAN+rVV10": -0.1}}, {"quantity": "adsorption energy", "definition": "The energy of the adsorbed complex less that of the reactants apart. It's negative where the gas binds, before it reacts. Only places near the reacting sites were searched.", "eV": {"r²SCAN+rVV10": -0.59, "CCSD(T) on a cluster": -0.58, "HSE06-D3(BJ)": -0.71, "rev-vdW-DF2": -0.54, "RPBE": 0.19, "ωB97M-V": -0.58}, "agreement": "The slab's 4 methods with dispersion agree on the sign, and span 0.17 eV, or 29% of r²SCAN+rVV10's value. RPBE, without dispersion, has the opposite sign to r²SCAN+rVV10.", "zero_point_term_to_add_eV": {"r²SCAN+rVV10": 0.01}}, {"quantity": "reaction energy", "definition": "The energy of the products apart less that of the reactants apart. It's negative where the step releases energy. The surface after was relaxed from this path's end, and may not be in its lowest form.", "eV": {"r²SCAN+rVV10": 0.28, "CCSD(T) on a cluster": 0.23, "HSE06-D3(BJ)": 0.07, "rev-vdW-DF2": 0.19, "RPBE": 0.59, "ωB97M-V": 0.26}, "agreement": "The slab's 4 methods with dispersion agree on the sign, and span 0.21 eV, or 75% of r²SCAN+rVV10's value. RPBE, without dispersion, has the same sign as r²SCAN+rVV10.", "zero_point_term_to_add_eV": {"r²SCAN+rVV10": -0.04}}, {"quantity": "reaction energy before anything leaves", "definition": "The energy of the path's end less that of the reactants apart.", "eV": {"r²SCAN+rVV10": 0.01, "CCSD(T) on a cluster": 0.03, "HSE06-D3(BJ)": -0.18, "rev-vdW-DF2": -0.01, "RPBE": 0.77, "ωB97M-V": 0.02}, "agreement": "The slab's 4 methods with dispersion lie on both sides of zero, and span 0.20 eV.", "zero_point_term_to_add_eV": {"r²SCAN+rVV10": 0.01}}, {"quantity": "desorption energy of what leaves", "definition": "The energy of the products apart less that of the path's end. It includes the surface's relaxation afterwards, and no barrier to it was searched for.", "eV": {"r²SCAN+rVV10": 0.27, "CCSD(T) on a cluster": 0.2, "HSE06-D3(BJ)": 0.24, "rev-vdW-DF2": 0.21, "RPBE": -0.18, "ωB97M-V": 0.24}, "agreement": "The slab's 4 methods with dispersion agree on the sign, and span 0.06 eV, or 22% of r²SCAN+rVV10's value. RPBE, without dispersion, has the opposite sign to r²SCAN+rVV10.", "zero_point_term_to_add_eV": {"r²SCAN+rVV10": -0.05}}], "rate_constants": {"about": "log₁₀ of rates in s⁻¹ over one saddle at one site, by harmonic transition-state theory. Each takes its method's energies, and r²SCAN+rVV10's quantum vibrations of the atoms that the zero-point terms cover, with those under 50 cm⁻¹ raised to that. The spread is that of the methods with dispersion. It isn't the whole error, since tunnelling, other paths, anharmonic motion and the other atoms' entropy are left out. None is given where a barrier is too low for the theory, or from a molecule that the method binds by under 3kT. They haven't been checked against measurements, and aren't rates of growth or etching.", "tables": [{"of": "From the gas over the saddle. It's for a free site and an ideal gas at 1 Torr, and holds while adsorbed molecules mostly desorb again. None is given where they would mostly fill the site.", "rates": [{"celsius": 400, "log10_per_second": {"r²SCAN+rVV10": -4.6, "CCSD(T) on a cluster": -7.0, "HSE06-D3(BJ)": -4.0, "rev-vdW-DF2": -4.3, "RPBE": -10.9, "ωB97M-V": -7.1}, "spread_in_decades": 3.1}, {"celsius": 600, "log10_per_second": {"r²SCAN+rVV10": -3.0, "CCSD(T) on a cluster": -4.9, "HSE06-D3(BJ)": -2.6, "rev-vdW-DF2": -2.8, "RPBE": -7.9, "ωB97M-V": -4.9}, "spread_in_decades": 2.3}, {"celsius": 800, "log10_per_second": {"r²SCAN+rVV10": -1.9, "CCSD(T) on a cluster": -3.5, "HSE06-D3(BJ)": -1.6, "rev-vdW-DF2": -1.8, "RPBE": -5.9, "ωB97M-V": -3.5}, "spread_in_decades": 1.9}, {"celsius": 1000, "log10_per_second": {"r²SCAN+rVV10": -1.2, "CCSD(T) on a cluster": -2.5, "HSE06-D3(BJ)": -0.9, "rev-vdW-DF2": -1.0, "RPBE": -4.5, "ωB97M-V": -2.5}, "spread_in_decades": 1.6}]}, {"of": "From the adsorbed complex over the saddle. The molecule can desorb instead, so this doesn't rank gases by how readily they react.", "rates": [{"celsius": 400, "log10_per_second": {"r²SCAN+rVV10": 2.6, "CCSD(T) on a cluster": 0.3, "HSE06-D3(BJ)": 2.3, "rev-vdW-DF2": 3.3, "RPBE": null, "ωB97M-V": 0.2}, "spread_in_decades": 3.1}, {"celsius": 600, "log10_per_second": {"r²SCAN+rVV10": 5.0, "CCSD(T) on a cluster": 3.2, "HSE06-D3(BJ)": 4.8, "rev-vdW-DF2": 5.6, "RPBE": null, "ωB97M-V": 3.2}, "spread_in_decades": 2.4}, {"celsius": 800, "log10_per_second": {"r²SCAN+rVV10": 6.6, "CCSD(T) on a cluster": 5.1, "HSE06-D3(BJ)": 6.3, "rev-vdW-DF2": 7.0, "RPBE": null, "ωB97M-V": 5.0}, "spread_in_decades": 2.0}, {"celsius": 1000, "log10_per_second": {"r²SCAN+rVV10": 7.6, "CCSD(T) on a cluster": 6.4, "HSE06-D3(BJ)": 7.4, "rev-vdW-DF2": 8.0, "RPBE": null, "ωB97M-V": 6.3}, "spread_in_decades": 1.7}]}, {"of": "Backwards from the path's end over the saddle. The molecule can desorb instead, so this doesn't rank gases by how readily they react.", "rates": [{"celsius": 400, "log10_per_second": {"r²SCAN+rVV10": 6.7, "CCSD(T) on a cluster": null, "HSE06-D3(BJ)": 5.8, "rev-vdW-DF2": null, "RPBE": null, "ωB97M-V": 4.2}}]}]}, "states": {"about": "All of these are r²SCAN+rVV10's, unless a key names another method. An atom's number is its place in the cell, and a bonded neighbour is any atom within about 1.3 times the sum of the covalent radii, which at a saddle can be a mere contact. Energies count from the surface before the step, with any arriving gas far away. An imaginary wavenumber is from DFT's curvature along a direction that the optimiser's model gave, so its size is a lower limit. Stiff vibrations are the harmonic ones above 1300 cm⁻¹, of the atoms around the reacting bonds alone. Bader's charges are left out where their basins were doubtful, and on a slab with covalent bonds between like atoms, where their signs can mislead. Löwdin's are on another scale, and are too positive by the electrons that their orbitals miss, as their mean shows. A slab's gap and edges are those of the whole thin slab at its k-points, surface states and underside included, so they aren't the material's own. Those points omit Γ, so they can overstate even the slab's gap, and serve only to compare states. Where a molecule has no bound empty level, its LUMO is a state of its box. The dipole is the whole cell's, and is positive where its positive end is on top.", "in_order": [{"state": "the surface before the step", "is": "a minimum", "lengths_Å": {"Si5–H83": 1.5}, "stiff_vibrations_per_cm": [2146, 2147, 2152], "bonded_neighbours_Å": {"Si5": "H83 1.50, Si2 2.34, Si3 2.34, Si17 2.35", "H83": "Si5 1.50"}, "loewdin_charges_e": {"Si5": 0.14, "H83": -0.05, "mean of all atoms": 0.04}, "gap_eV": {"r²SCAN+rVV10": 2.07, "HSE06-D3(BJ)": 2.5}, "band_edges_from_the_vacuum_eV": {"r²SCAN+rVV10": {"highest_filled": -5.29, "lowest_empty": -3.23}, "HSE06-D3(BJ)": {"highest_filled": -5.52, "lowest_empty": -3.02}}, "dipole_e_Å": 0.0}, {"state": "the arriving gas", "is": "a molecule of GaCl₃", "lengths_Å": {"Ga85–Cl86": 2.1}, "bonded_neighbours_Å": {"Ga85": "Cl86 2.10, Cl87 2.10, Cl88 2.10", "Cl86": "Ga85 2.10"}, "loewdin_charges_e": {"Ga85": 0.85, "Cl86": -0.21, "mean of all atoms": 0.05}, "homo_lumo_gap_eV": {"r²SCAN+rVV10": 5.66, "HSE06-D3(BJ)": 6.6}}, {"state": "the adsorbed complex", "is": "a minimum off the path, the lowest that was found with the gas whole, which may lie at another site", "energy_eV": -0.59, "lengths_Å": {"Ga85–Cl86": 2.13, "Ga85–H83": 1.9, "Ga85–Si5": 3.3}, "stiff_vibrations_per_cm": [1818, 2180, 2181], "bonded_neighbours_Å": {"Si5": "H83 1.56, Si3 2.34, Si2 2.34, Si17 2.35", "H83": "Si5 1.56, Ga85 1.90", "Ga85": "H83 1.90, Cl88 2.13, Cl86 2.13, Cl87 2.13", "Cl86": "Ga85 2.13"}, "loewdin_charges_e": {"Si5": 0.21, "H83": -0.11, "Ga85": 0.74, "Cl86": -0.25, "mean of all atoms": 0.04}, "gap_eV": {"r²SCAN+rVV10": 2.05, "HSE06-D3(BJ)": 2.49}, "dipole_e_Å": -0.49, "other_bonds_since_the_reactants": "H83–Ga85 formed"}, {"state": "the path's start", "is": "a minimum", "energy_eV": 0.39, "lengths_Å": {"Ga85–Si5": 2.49, "Cl86–H83": 3.05, "Si5–H83": 1.63, "Ga85–Cl86": 2.19}, "other_bonds_since_the_reactants": "Si2–H83 formed, and Si2–Si5 parted"}, {"state": "the saddle", "is": "a saddle", "energy_eV": 0.86, "lengths_Å": {"Ga85–Si5": 2.48, "Cl86–H83": 1.77, "Si5–H83": 1.82, "Ga85–Cl86": 2.32}, "angles_deg": {"H83–Si5–Ga85": 63, "Cl86–Ga85–Si5": 89, "Si5–H83–Cl86": 140, "Ga85–Cl86–H83": 68}, "imaginary_wavenumber_per_cm": 725, "stiff_vibrations_per_cm": [2178, 2183], "bonded_neighbours_Å": {"Si5": "H83 1.82, Si3 2.35, Si17 2.38, Si2 2.54, Ga85 2.48", "H83": "Si5 1.82, Si2 1.86", "Ga85": "Cl88 2.16, Cl87 2.16, Cl86 2.32, Si5 2.48", "Cl86": "Ga85 2.32"}, "loewdin_charges_e": {"Si5": 0.0, "H83": 0.14, "Ga85": 0.54, "Cl86": -0.22, "mean of all atoms": 0.04}, "gap_eV": {"r²SCAN+rVV10": 1.86, "HSE06-D3(BJ)": 2.31}, "dipole_e_Å": -0.74, "other_bonds_since_the_reactants": "Si2–H83 formed"}, {"state": "the path's end", "is": "a minimum", "energy_eV": 0.01, "lengths_Å": {"Ga85–Si5": 2.41, "Cl86–H83": 1.3, "Si5–H83": 3.45, "Ga85–Cl86": 2.72}, "stiff_vibrations_per_cm": [2030, 2172, 2636], "bonded_neighbours_Å": {"Si5": "Si2 2.35, Si3 2.35, Si17 2.37, Ga85 2.41", "H83": "Cl86 1.30", "Ga85": "Cl88 2.16, Cl87 2.17, Cl86 2.72, Si5 2.41", "Cl86": "H83 1.30, Ga85 2.72"}, "loewdin_charges_e": {"Si5": -0.04, "H83": 0.26, "Ga85": 0.5, "Cl86": -0.04, "mean of all atoms": 0.04}, "gap_eV": {"r²SCAN+rVV10": 2.05, "HSE06-D3(BJ)": 2.48}, "dipole_e_Å": -0.42}, {"state": "the surface after the step", "is": "a minimum", "lengths_Å": {"Ga85–Si5": 2.38}, "stiff_vibrations_per_cm": [2152, 2154], "bonded_neighbours_Å": {"Si5": "Si3 2.35, Si2 2.35, Si17 2.36, Ga85 2.38", "Ga85": "Cl88 2.14, Cl87 2.14, Si5 2.38"}, "loewdin_charges_e": {"Si5": -0.05, "Ga85": 0.56, "mean of all atoms": 0.04}, "gap_eV": {"r²SCAN+rVV10": 2.05, "HSE06-D3(BJ)": 2.48}, "band_edges_from_the_vacuum_eV": {"r²SCAN+rVV10": {"highest_filled": -5.96, "lowest_empty": -3.91}, "HSE06-D3(BJ)": {"highest_filled": -6.2, "lowest_empty": -3.72}}, "dipole_e_Å": -0.46}, {"state": "the leaving gas", "is": "a molecule of HCl", "lengths_Å": {"Cl86–H83": 1.28}, "stiff_vibrations_per_cm": [2972], "bonded_neighbours_Å": {"H83": "Cl86 1.28", "Cl86": "H83 1.28"}, "loewdin_charges_e": {"H83": 0.28, "Cl86": -0.19, "mean of all atoms": 0.05}, "homo_lumo_gap_eV": {"r²SCAN+rVV10": 7.77, "HSE06-D3(BJ)": 8.29}}]}, "structures": {"about": "Positions in Å of the reacting groups and the atoms that hold them, with the vacuum along +z. The slab is periodic in its plane, so two bonded atoms may be printed a cell apart. The minima and saddles are r²SCAN+rVV10's.", "the path's start": "Si2 3.55 1.17 14.91; Si3 7.74 1.38 14.89; Si5 6.09 3.02 15.07; Si17 5.77 4.09 12.99; H83 4.90 1.92 15.22; Ga85 5.88 3.73 17.44; Cl86 4.08 2.66 18.06; Cl87 7.69 2.85 18.29; Cl88 5.74 5.83 17.98", "the saddle": "Si2 3.79 1.34 14.89; Si3 7.68 1.33 14.90; Si5 5.86 2.80 15.01; Si17 5.73 4.08 13.00; H83 4.57 2.37 16.23; Ga85 6.09 3.78 17.28; Cl86 4.21 2.59 17.94; Cl87 7.79 2.88 18.27; Cl88 5.76 5.80 17.98", "the path's end": "Si2 3.85 1.39 14.84; Si3 7.70 1.35 14.88; Si5 5.79 2.72 14.93; Si17 5.77 4.10 13.00; H83 3.91 1.42 17.51; Ga85 6.04 3.67 17.14; Cl86 4.03 2.35 18.42; Cl87 7.63 2.74 18.27; Cl88 5.50 5.53 18.10"}, "notes_on_the_results": {"doubts": ["The path's start lies 0.99 eV above the adsorbed complex. No path up to it was converged, so a higher saddle may lie there. Or a much easier way may start from that complex.", "By the path's start, Si2–Si5 parted too. The equation doesn't show that, and the energies include it."]}, "run_times": ["relaxations with the learned potential PET-MAD and D3(BJ) (84 atoms): 15 s on 8 vCPUs (Intel Xeon).", "search for the step's paths with the learned potential PET-MAD and D3(BJ) (88 atoms): 488 s on 16 vCPUs (Intel Xeon).", "r²SCAN+rVV10 relaxation in our DFT code, with the learned potential PET-MAD choosing the steps, 4 runs (84 to 88 atoms): 29 to 116 s each on 16 vCPUs (AMD EPYC, Intel Xeon).", "r²SCAN+rVV10 single point in our DFT code, with a search for lower electronic states, 7 runs (84 to 88 atoms): 43 to 93 s each on 16 vCPUs (AMD EPYC, Intel Xeon, Intel Xeon 6975P-C).", "r²SCAN+rVV10 relaxation of a molecule in our DFT code, with the learned potential PET-MAD choosing the steps, 2 runs (2 to 4 atoms): 15 to 24 s each on 8 vCPUs (AMD EPYC, AMD EPYC 9755).", "r²SCAN+rVV10 single point of a molecule in our DFT code, with a search for lower electronic states, 2 runs (2 to 4 atoms): 17 to 28 s each on 8 vCPUs (AMD EPYC, AMD EPYC 9755).", "r²SCAN+rVV10 search for saddles and their ends in our DFT code, with the learned potential PET-MAD choosing the steps (88 atoms): 698 s on 16 vCPUs (AMD EPYC).", "rev-vdW-DF2 single point of a molecule in our DFT code, with a search for lower electronic states, 2 runs (2 to 4 atoms): 13 to 20 s each on 8 vCPUs (AMD EPYC, AMD EPYC 9755).", "RPBE single point of a molecule in our DFT code, with a search for lower electronic states, 2 runs (2 to 4 atoms): 8 to 10 s each on 8 vCPUs (AMD EPYC, AMD EPYC 9755).", "HSE06-D3(BJ) single point of a molecule in our DFT code, with a search for lower electronic states, 2 runs (2 to 4 atoms): 15 to 19 s each on 8 vCPUs (AMD EPYC, AMD EPYC 9755).", "ωB97M-V single point of a molecule in our DFT code, with a search for lower electronic states, 2 runs (2 to 4 atoms): 29 to 59 s each on 8 vCPUs (AMD EPYC, AMD EPYC 9755).", "rev-vdW-DF2 single point in our DFT code, with a search for lower electronic states (84 atoms): 37 s on 16 vCPUs (AMD EPYC).", "RPBE single point in our DFT code, with a search for lower electronic states (84 atoms): 26 s on 16 vCPUs (AMD EPYC).", "HSE06-D3(BJ) single point in our DFT code, with a search for lower electronic states (84 atoms): 14 s on one H200.", "ωB97M-V single point in our DFT code, with a search for lower electronic states (84 atoms): 33 s on one H200.", "rev-vdW-DF2 single points on 4 structures in our DFT code, with a search for lower electronic states (88 atoms): 187 s on 16 vCPUs (AMD EPYC).", "RPBE single points on 4 structures in our DFT code, with a search for lower electronic states (88 atoms): 283 s on 16 vCPUs (AMD EPYC 9755).", "HSE06-D3(BJ) single points on 4 structures in our DFT code, with a search for lower electronic states (88 atoms): 3,076 s on 16 vCPUs (Intel Xeon).", "ωB97M-V single points on 4 structures in our DFT code, with a search for lower electronic states (88 atoms): 7,024 s on 16 vCPUs (Intel Xeon).", "r²SCAN+rVV10 force constants by finite differences in our DFT code, 5 runs (84 to 88 atoms): 274 to 1,142 s each on 16 vCPUs (AMD EPYC, AMD EPYC 9755, Intel Xeon, Intel Xeon 6975P-C).", "r²SCAN+rVV10 force constants by finite differences in our DFT code, 2 runs (2 to 4 atoms): 50 s each on 8 vCPUs (AMD EPYC, AMD EPYC 9755).", "single points of a molecule or a capped cluster in HSE06-D3(BJ), ωB97M-V, r²SCAN+rVV10, in a triple-zeta basis, in our DFT code, 7 runs (2 to 24 atoms): 3 to 84 s each on 8 vCPUs (AMD EPYC, Intel Xeon).", "CCSD(T) of a molecule or a capped cluster in a triple-zeta basis, with MP2 in a quadruple-zeta one, in our DFT code (20 atoms): 44 s on 16 vCPUs (AMD EPYC).", "CCSD(T) of a molecule or a capped cluster in a triple-zeta basis, with MP2 in a quadruple-zeta one, in our DFT code, 2 runs (2 to 4 atoms): 3 to 20 s each on 8 vCPUs (AMD EPYC).", "CCSD(T) of a molecule or a capped cluster in a triple-zeta basis, with MP2 in a quadruple-zeta one, in our DFT code, 4 runs (22 to 24 atoms): 97 to 393 s each on 32 vCPUs (AMD EPYC 9755, Intel Xeon)."]}